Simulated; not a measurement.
{"formula": "Ru2MoGa", "space_group": "P4/mmm", "property": "orbital make-up of the electronic states", "method": {"name": "r²SCAN, with Löwdin's projections of the states", "program": "our DFT code", "known_error": "In our tests on 61 crystals, our DFT code and VASP agreed within 0.05 eV on a centre and 1 point on a share nine times in ten, but another choice of orbitals often changes a share by 10 to 60% of itself, and typically moves a centre by 0.1 eV, or by 0.3 for an early metal's d and 0.7 for a metal's p."}, "notes": ["Our DFT code projects the states on free atoms' orbitals, made orthogonal by Löwdin's method, and our own script averages over energy, so counts and shares are approximate.", "A shell's centre is the mean energy of the middle 80% of its filled states, over all its element's atoms, and its marks are the means around their 10% and 90% points. Its count includes its share of the bonds, so a formally empty shell has one too.", "Energies are from the Fermi level, and states are counted down to −12 eV, or −17 for Mo 4d, Ga 4s and Ga 4p. A shell may have gaps between its marks, so its centre is a mean and needn't be a level. Weight in a distant band can pull a mark far out, and the centre too.", "Densities of states are of both spins, and are converged to about 5%, except beside narrow peaks and in dips. Those at the Fermi level are averaged over about 0.1 eV, so beside a steep edge they take in its tail.", "The rest of the states lies in shells that aren't named, such as most elements' outer s, or in no orbital, as between the atoms. Most metals' empty p shells aren't projected on, so their neighbours' counts and shares take in part of that weight."], "structure": {"cell": {"a": 2.984, "c": 6.291}, "sites": [["Ru", "2g", 0, 0, 0.2607], ["Mo", "1c", 0.5, 0.5, 0], ["Ga", "1d", 0.5, 0.5, 0.5]], "relaxed_in": "r²SCAN", "starting_structure": "a calculated one from the Alexandria database"}, "values": {"filled_shells": {"Ru 4d": {"electrons_per_atom": 7.3, "centre_eV": -2.94, "lower_mark_eV": -5.3, "upper_mark_eV": -1.0}, "Mo 4d": {"electrons_per_atom": 5.0, "centre_eV": -3.17, "lower_mark_eV": -5.2, "upper_mark_eV": -0.5}, "Ga 4s": {"electrons_per_atom": 1.0, "centre_eV": -7.87, "lower_mark_eV": -10.0, "upper_mark_eV": -3.6}, "Ga 4p": {"electrons_per_atom": 2.1, "centre_eV": -4.27, "lower_mark_eV": -7.9, "upper_mark_eV": -1.4}}, "states_at_the_fermi_level_per_eV_per_atom": 0.57, "mean_states_per_eV_per_atom_in_ranges_from_the_fermi_level": {"−1.5 to 0 eV": 0.75, "−0.3 to 0 eV": 0.59, "0 to 0.3 eV": 0.59, "0 to 1.5 eV": 0.81}, "shares_at_the_fermi_level_percent": {"Mo 4d": 46, "Ru 4d": 46, "Ga 4p": 3, "Ga 4s": 1, "the rest": 4}, "states_at_the_fermi_level_per_eV_per_atom_of_its_element": {"Ru 4d": 0.52, "Mo 4d": 1.05, "Ga 4s": 0.017, "Ga 4p": 0.06}}, "ground_state": {"method": "r²SCAN", "program": "our DFT code", "energy_above_hull_meV_per_atom": 30, "magnetic_order": "none"}, "notes_on_the_results": {"notes": ["Within 1.5 eV of the Fermi level the density of states, per eV and atom and averaged over about 0.1 eV, is highest (1.45) at +1.30 eV. Within 1.5 eV of the Fermi level it is lowest (0.40) at −0.75 eV."]}, "run_times": {"this_property": ["Our DFT code, r²SCAN single point with density of states (4 atoms, 864 k-points, 5,324-point k-mesh for the density of states): 16 s on 4 vCPUs (AMD EPYC)."]}}